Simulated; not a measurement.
{"formula": "Sb2S3", "space_group": "P-1", "property": "point defect", "of": {"defect": "S vacancy", "site": ["S", "2i", 0.2777, 0.4308, 0.6141]}, "method": {"name": "r²SCAN+rVV10 supercell at one k-point, searched from several starting structures in PBEsol, corrected for its size, and set against HSE06's band edges", "program": "VASP 6.6.1, with our DFT code for the band edges and the permittivity, and pydefect 0.10.1 for the correction", "known_error": "Seven anion vacancies' levels were 0.6 eV from measured ones on average; formation energies were 0.5 eV off for Schottky and Frenkel pairs, nearly all in halides, and a like calculation of neutral oxygen vacancies was 0.8 eV off."}, "notes": ["The remaining notes are on the crystal's structure and ground state.", "The gap in r²SCAN+rVV10 is typically 20 to 30% too narrow, by our tests."], "caution": "Some of these results are doubtful; see the notes after them.", "structure": {"cell": {"a": 6.211, "b": 8.804, "c": 10.501, "alpha": 100.19, "beta": 97.85, "gamma": 89.09}, "sites": [["Sb", "2i", 0.0624, 0.1378, 0.1507], ["Sb", "2i", 0.1632, 0.8184, 0.3454], ["Sb", "2i", 0.42, 0.6965, 0.6632], ["Sb", "2i", 0.3882, 0.3664, 0.8343], ["S", "2i", 0.0593, 0.0904, 0.3766], ["S", "2i", 0.0383, 0.27, 0.8752], ["S", "2i", 0.2321, 0.394, 0.2366], ["S", "2i", 0.2777, 0.4308, 0.6141], ["S", "2i", 0.3106, 0.7678, 0.8841], ["S", "2i", 0.4879, 0.892, 0.2608]], "relaxed_in": "r²SCAN+rVV10", "starting_structure": "a guess, made by putting other elements into another crystal's structure, and relaxing or resizing it with learned potentials"}, "values": {"host_band_gap_eV": 2.44, "stable_charges": [2, 0, -1, -2], "further_charges_may_be_stable": true, "transition_levels": [{"charges": "+2/0", "above_valence_band_eV": 0.51, "below_conduction_band_eV": 1.93}, {"charges": "0/-1", "above_valence_band_eV": 2.25, "below_conduction_band_eV": 0.19}, {"charges": "-1/-2", "above_valence_band_eV": 2.28, "below_conduction_band_eV": 0.16}], "formation_energy_with_fermi_level_at_valence_band_top_eV": {"+2": -0.34, "+1": 0.25, "0": 0.68, "-1": 2.93, "-2": 5.21}, "formation_energy_with_fermi_level_in_mid_gap_eV": 0.68, "growth_for_these_energies": {"favours_the_defect": "most", "chemical_potentials_from_elements_at_0_K_eV": {"S": -0.44}, "in_equilibrium_with": ["solid SbS (structure by analogy)"]}, "opposite_growth": {"chemical_potentials_from_elements_at_0_K_eV": {"S": -0.15}, "in_equilibrium_with": ["solid SbS₂ (structure by analogy)"], "adds_to_formation_energy_eV": 0.29}, "unpaired_electrons": {"+2": 0, "0": 0, "-1": 1, "-2": 0}, "capture_of_a_carrier": {"charge_before": 2, "captures": "electron", "zero_phonon_line_eV": 1.85, "relaxation_energy_eV": 1.09, "mean_phonon_energy_meV": null, "huang_rhys_factor": null, "classical_barrier_to_nonradiative_capture_eV": null, "emission_peak_if_radiative_eV": 0.77, "emission_width_at_300_K_eV": 0.56}}, "ground_state": {"method": "r²SCAN+rVV10", "program": "our DFT code", "energy_above_hull_meV_per_atom": 39, "magnetic_order": "none"}, "notes_on_the_results": {"notes": ["From another starting structure this defect rearranged the whole cell, so a lower form exists, its energies are upper limits, and its levels may be wrong.", "Charges from +2 to −2 were calculated, in a supercell of 60 atoms whose images lie 10.9 Å apart. There, at one mean-value k-point, away from Γ, VASP relaxed 15 defect structures with PBEsol, and then, with r²SCAN+rVV10, the best at each charge that the defect held. A relaxation stops, often at its first step in the second functional, once it is predicted to gain under 4 meV more in the first or 8 meV in the second, and that gain is counted. One that runs out of steps may have up to 50 meV left. The size correction (after Kumagai and Oba) uses a static permittivity of 8.0 to 12.2 by axis. Of two sites it is on the one that is lowest at a charge of +2, by 0.46 eV in PBEsol. Its other charges were started only there, and on another site its levels may differ. Of the six sites that S has, only three were calculated.", "Aligned by the mean electrostatic potential, HSE06's valence-band top lies 0.32 eV below r²SCAN+rVV10's, and its conduction-band bottom 0.18 eV above r²SCAN+rVV10's, whose gap is 1.94 eV with the supercell's settings. These values leave out spin–orbit coupling, which narrows the ground state's gap by 0.03 eV. Unless it is said below, a deep level stays put while those edges move, so its depth changes by that edge's shift.", "The level (+2/0) takes more than one electron at once, but there the charge +1 lies 0.08 eV higher, so near that a negative U isn't shown.", "At a charge of +2, one Sb atom nearby moves 1.1 Å away from the site, and then has 3 S at 2.43 to 2.66 Å, while one other Sb atom moves 1.0 Å away from the site. At a charge of 0, one Sb atom nearby moves 1.2 Å towards the site, and then has 2 S at 2.45 to 2.50 Å and 1 Sb at 2.93 Å. At a charge of −1, with one unpaired electron and 78% of the atoms' spin on two Sb and two S, one Sb atom nearby moves 1.4 Å towards the site, and then has 2 S at 2.48 to 2.74 Å and 1 Sb at 2.90 Å. At a charge of −2, its 2 nearest Sb (at first 2.47 Å away) move about 0.55 Å inwards.", "At a charge of +2 the defect can capture an electron from the conduction-band bottom, which frees 1.85 eV. The atoms then rearrange, by 30.9 amu^½ Å in mass-weighted distance, and give 1.09 eV to phonons, so the emission peaks at 0.77 eV. An atom moves by 1.5 Å or more, so that distance is too long if a like site lies nearer. By the forces that set off that motion, the phonons' mean energy is 8 meV, and so the Huang–Rhys factor is 129. That makes the band 0.23 eV wide at half its height in the cold, and 0.56 eV at 300 K. The two states' parabolas cross 0.13 eV up, which is the classical barrier to capture without light. Any error in HSE06's gap passes into these energies. This capture is at the level (+2/+1), 0.59 eV above the valence-band top and 1.85 eV below the conduction-band bottom. That isn't among the levels above, since the state at a charge of +1 misses being stable by 0.08 eV where it comes nearest. In that state, with one unpaired electron and 62% of the atoms' spin on two Sb and two S, one Sb atom nearby moves 1.3 Å towards the site, and then has 2 S at 2.40 to 2.44 Å. One pair of parabolas doesn't describe so long a move, so the phonons' energy, the Huang–Rhys factor and the barrier can't be trusted. In our tests in GaN, this method's emission peaks were 0.15 to 0.9 eV too low.", "It didn't settle on every site, so a lower one may have been missed. That near the conduction-band bottom, and at so high a charge, (−1/−2) may not lie in the gap at all, given the error of the correction for the cell's size.", "With the Fermi level less than 0.17 eV above the valence-band top its energy is below zero, so it would form until it had pushed the Fermi level back.", "The level (−1/−2) lies inside r²SCAN's own conduction band, and would leave the gap if it moved with that edge to HSE06's. The charge −1 is stable by only 0.01 eV, which is within this method's error, so it may not be stable at all. Only the nearest neighbours are listed, so longer bonds may be left out. HSE06 often makes so wide a gap too narrow, by a few tenths of an eV or, in the widest, by over 2 eV, so levels may lie further from one edge or both than is given, and one just inside the true gap may be missed. The edges' error also passes into the formation energies of charged states, and of those with a shallow or localised carrier.", "The remaining notes are on the crystal's structure and ground state.", "The crystal lies 39 meV per atom above another structure of this formula, one from the Materials Project in space group Pnma, whose strongest bonds, judged by their lengths, form chains."]}, "run_times": {"this_property": ["Our DFT code, r²SCAN single point (20 atoms, 24 k-points): 18 s on 4 vCPUs (AMD EPYC).", "Our DFT code, r²SCAN single point (20 atoms, 72 k-points): 14 s on 16 vCPUs (AMD EPYC).", "Our DFT code, r²SCAN single point with band energies, 3 runs (20 atoms, 24 k-points): from 9 s (bands at 15 k-points) to 14 s (bands at 45 k-points) on 16 vCPUs (AMD EPYC), summing to 36 s.", "Our DFT code, HSE06 single point with band energies (20 atoms, 24 k-points, bands at 4 k-points): 4.2 min on 32 vCPUs (AMD EPYC).", "Our DFT code, r²SCAN single point with band energies (20 atoms, 40 k-points, bands at 4 k-points): 11 s on 16 vCPUs (AMD EPYC).", "Our DFT code, r²SCAN DFPT Γ-point phonons, permittivity and Born charges with their ground state (20 atoms, 36 k-points, further k-points of its own for the field's response): 2.2 min on 16 vCPUs (AMD EPYC).", "pydefect, finite-size charge corrections, 18 runs: 1 to 4 s each on 4 vCPUs (AMD EPYC), summing to 53 s.", "Its runs, timed or not, include those on the perfect crystal, and any on an element, but not those behind its hull of competing phases."]}}